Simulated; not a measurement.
{"formula": "DyFeO3", "space_group": "Pnma", "property": "infrared spectrum", "method": {"name": "r²SCAN+U (U = 2.5 eV on Fe), from the harmonic vibrations at Γ and the Born charges, with those charges from Berry phases, and with the electronic permittivity in HSE06", "program": "our DFT code", "known_error": "In our tests of r²SCAN on 200 measured infrared and Raman lines of 41 crystals, half of the frequencies were within 1.6% and nine in ten within 7%, soft ones worst, but no intensity was compared with a measurement; none of those tests used our PAW files with 4f in the core or was on a magnet."}, "notes": ["In our tests HSE06's electronic permittivity was 5% below the measured one in MnO, and 7 to 25% below PBEsol+U's in four oxides.", "By symmetry, the optical modes are 7Ag + 5B1g + 7B2g + 5B3g, seen in Raman spectra alone; 9B1u + 7B2u + 9B3u, seen in infrared spectra alone; and 8Au, seen in neither.", "Only a few kinds of bond are examined in naming a mode's motion, so it may also stretch others.", "The lines are at their harmonic, transverse frequencies. Stability away from Γ wasn't calculated. Intensities are areas, averaged over directions and for a mole of the formula as it's written. A relative one has the largest as 100, and is null where symmetry forbids the line. Brackets give the direction of the field that is absorbed. Only the main shares of the kinetic energy are given.", "The remaining notes are on the crystal's structure and ground state.", "Dy is calculated as trivalent, with its 4f electrons held in the core, so their moment and levels are left out. Its PAW file is pslibrary's, regenerated with an added f projector that was set by agreement with VASP.", "In our tests on oxides, the gap in r²SCAN with a U missed measured ones by 0.5 eV on average, and was about as often too wide as too narrow.", "r²SCAN+U can choose the wrong magnetic order, or give one to a crystal that really has none."], "structure": {"cell": {"a": 5.599, "b": 7.617, "c": 5.272}, "sites": [["Dy", "4c", 0.0696, 0.25, 0.4803], ["Fe", "4a", 0, 0, 0], ["O", "4c", 0.4597, 0.25, 0.6132], ["O", "8d", 0.1956, 0.5581, 0.6928]], "relaxed_in": "r²SCAN+U (U = 2.5 eV on Fe)", "starting_structure": "a measured one from the Crystallography Open Database"}, "values": {"infrared_active_lines": 25, "strongest_line_cm-1": 319, "its_intensity_km_per_mol": 963, "total_intensity_km_per_mol": 4948, "highest_polar_longitudinal_frequency_cm-1": 666, "lines": [{"frequency_cm-1": 80, "symmetry": "Au", "relative_intensity": null, "raman_active": false, "kinetic_energy": "Dy 81%"}, {"frequency_cm-1": 103, "symmetry": "B3u (∥ a)", "relative_intensity": 0, "raman_active": false, "kinetic_energy": "Dy 81%, Fe 16%"}, {"frequency_cm-1": 110, "symmetry": "B2g", "relative_intensity": null, "raman_active": true, "kinetic_energy": "Dy 97%"}, {"frequency_cm-1": 113, "symmetry": "Ag", "relative_intensity": null, "raman_active": true, "kinetic_energy": "Dy 97%"}, {"frequency_cm-1": 115, "symmetry": "B1u (∥ c)", "relative_intensity": 0, "raman_active": false, "kinetic_energy": "Dy 80%, Fe 17%"}, {"frequency_cm-1": 123, "symmetry": "B3g", "relative_intensity": null, "raman_active": true, "kinetic_energy": "Dy 95%"}, {"frequency_cm-1": 137, "symmetry": "Ag", "relative_intensity": null, "raman_active": true, "kinetic_energy": "Dy 90%"}, {"frequency_cm-1": 138, "symmetry": "B1g", "relative_intensity": null, "raman_active": true, "kinetic_energy": "Dy 85%"}, {"frequency_cm-1": 158, "symmetry": "B2u (∥ b)", "relative_intensity": 25, "raman_active": false, "kinetic_energy": "O 52%, Dy 29%, Fe 19%"}, {"frequency_cm-1": 163, "symmetry": "B2g", "relative_intensity": null, "raman_active": true, "kinetic_energy": "Dy 99%"}, {"frequency_cm-1": 164, "symmetry": "Au", "relative_intensity": null, "raman_active": false, "kinetic_energy": "Fe 55%, O 31%"}, {"frequency_cm-1": 168, "symmetry": "B2u (∥ b)", "relative_intensity": 0, "raman_active": false, "kinetic_energy": "Fe 85%"}, {"frequency_cm-1": 177, "symmetry": "B1u (∥ c)", "relative_intensity": 21, "raman_active": false, "kinetic_energy": "Dy 35%, O 34%, Fe 31%"}, {"frequency_cm-1": 196, "symmetry": "B3u (∥ a)", "relative_intensity": 2, "raman_active": false, "kinetic_energy": "Fe 56%, Dy 34%"}, {"frequency_cm-1": 204, "symmetry": "Au", "relative_intensity": null, "raman_active": false, "kinetic_energy": "Fe 93%"}, {"frequency_cm-1": 241, "symmetry": "B3u (∥ a)", "relative_intensity": 41, "raman_active": false, "kinetic_energy": "O 50%, Fe 48%"}, {"frequency_cm-1": 243, "symmetry": "Au", "relative_intensity": null, "raman_active": false, "kinetic_energy": "O 60%, Fe 40%"}, {"frequency_cm-1": 255, "symmetry": "B1g", "relative_intensity": null, "raman_active": true, "kinetic_energy": "O 91%"}, {"frequency_cm-1": 257, "symmetry": "B1u (∥ c)", "relative_intensity": 53, "raman_active": false, "kinetic_energy": "Fe 70%, O 27%"}, {"frequency_cm-1": 267, "symmetry": "Ag", "relative_intensity": null, "raman_active": true, "kinetic_energy": "O 90%"}, {"frequency_cm-1": 268, "symmetry": "B2u (∥ b)", "relative_intensity": 41, "raman_active": false, "kinetic_energy": "Fe 72%, O 28%"}, {"frequency_cm-1": 287, "symmetry": "B1u (∥ c)", "relative_intensity": 23, "raman_active": false, "kinetic_energy": "Fe 59%, O 36%"}, {"frequency_cm-1": 299, "symmetry": "B3u (∥ a)", "relative_intensity": 1, "raman_active": false, "kinetic_energy": "O 50%, Fe 37%"}, {"frequency_cm-1": 310, "symmetry": "Au", "relative_intensity": null, "raman_active": false, "kinetic_energy": "Fe 80%, O 18%"}, {"frequency_cm-1": 311, "symmetry": "B2u (∥ b)", "relative_intensity": 5, "raman_active": false, "kinetic_energy": "Fe 84%"}, {"frequency_cm-1": 317, "symmetry": "B2g", "relative_intensity": null, "raman_active": true, "kinetic_energy": "O 98%"}, {"frequency_cm-1": 319, "symmetry": "B3g", "relative_intensity": null, "raman_active": true, "kinetic_energy": "O 95%"}, {"frequency_cm-1": 319, "symmetry": "B3u (∥ a)", "relative_intensity": 100, "raman_active": false, "kinetic_energy": "Fe 52%, O 47%", "motion": "stretches Fe–O"}, {"frequency_cm-1": 335, "symmetry": "B1u (∥ c)", "relative_intensity": 0, "raman_active": false, "kinetic_energy": "O 58%, Fe 33%"}, {"frequency_cm-1": 341, "symmetry": "Ag", "relative_intensity": null, "raman_active": true, "kinetic_energy": "O 100%"}, {"frequency_cm-1": 346, "symmetry": "B3u (∥ a)", "relative_intensity": 0, "raman_active": false, "kinetic_energy": "O 54%, Fe 39%"}, {"frequency_cm-1": 358, "symmetry": "B1u (∥ c)", "relative_intensity": 19, "raman_active": false, "kinetic_energy": "Fe 49%, O 45%", "motion": "stretches Fe–O"}, {"frequency_cm-1": 359, "symmetry": "B2u (∥ b)", "relative_intensity": 66, "raman_active": false, "kinetic_energy": "O 85%", "motion": "stretches Fe–O"}, {"frequency_cm-1": 359, "symmetry": "B2g", "relative_intensity": null, "raman_active": true, "kinetic_energy": "O 98%"}, {"frequency_cm-1": 362, "symmetry": "B1g", "relative_intensity": null, "raman_active": true, "kinetic_energy": "O 97%"}, {"frequency_cm-1": 368, "symmetry": "Au", "relative_intensity": null, "raman_active": false, "kinetic_energy": "O 82%, Fe 16%", "motion": "stretches Fe–O"}, {"frequency_cm-1": 412, "symmetry": "B1u (∥ c)", "relative_intensity": 45, "raman_active": false, "kinetic_energy": "O 83%, Fe 16%"}, {"frequency_cm-1": 422, "symmetry": "Ag", "relative_intensity": null, "raman_active": true, "kinetic_energy": "O 100%", "motion": "stretches Fe–O"}, {"frequency_cm-1": 427, "symmetry": "Ag", "relative_intensity": null, "raman_active": true, "kinetic_energy": "O 98%"}, {"frequency_cm-1": 428, "symmetry": "B3g", "relative_intensity": null, "raman_active": true, "kinetic_energy": "O 100%", "motion": "stretches Fe–O"}, {"frequency_cm-1": 432, "symmetry": "B1g", "relative_intensity": null, "raman_active": true, "kinetic_energy": "O 100%", "motion": "stretches Fe–O"}, {"frequency_cm-1": 438, "symmetry": "B3u (∥ a)", "relative_intensity": 25, "raman_active": false, "kinetic_energy": "O 88%", "motion": "stretches Fe–O"}, {"frequency_cm-1": 471, "symmetry": "B3g", "relative_intensity": null, "raman_active": true, "kinetic_energy": "O 100%"}, {"frequency_cm-1": 491, "symmetry": "Au", "relative_intensity": null, "raman_active": false, "kinetic_energy": "O 94%", "motion": "stretches Fe–O"}, {"frequency_cm-1": 493, "symmetry": "B2g", "relative_intensity": null, "raman_active": true, "kinetic_energy": "O 99%"}, {"frequency_cm-1": 498, "symmetry": "B2u (∥ b)", "relative_intensity": 2, "raman_active": false, "kinetic_energy": "O 97%", "motion": "stretches Fe–O"}, {"frequency_cm-1": 499, "symmetry": "Ag", "relative_intensity": null, "raman_active": true, "kinetic_energy": "O 100%"}, {"frequency_cm-1": 516, "symmetry": "B1u (∥ c)", "relative_intensity": 2, "raman_active": false, "kinetic_energy": "O 99%"}, {"frequency_cm-1": 528, "symmetry": "Au", "relative_intensity": null, "raman_active": false, "kinetic_energy": "O 98%", "motion": "stretches Fe–O"}, {"frequency_cm-1": 528, "symmetry": "B3u (∥ a)", "relative_intensity": 13, "raman_active": false, "kinetic_energy": "O 97%", "motion": "stretches Fe–O"}, {"frequency_cm-1": 532, "symmetry": "B2u (∥ b)", "relative_intensity": 20, "raman_active": false, "kinetic_energy": "O 97%", "motion": "stretches Fe–O"}, {"frequency_cm-1": 543, "symmetry": "B3u (∥ a)", "relative_intensity": 0, "raman_active": false, "kinetic_energy": "O 84%"}, {"frequency_cm-1": 546, "symmetry": "B2g", "relative_intensity": null, "raman_active": true, "kinetic_energy": "O 100%"}, {"frequency_cm-1": 558, "symmetry": "B1u (∥ c)", "relative_intensity": 9, "raman_active": false, "kinetic_energy": "O 98%", "motion": "stretches Fe–O"}, {"frequency_cm-1": 608, "symmetry": "B1g", "relative_intensity": null, "raman_active": true, "kinetic_energy": "O 98%", "motion": "stretches Fe–O"}, {"frequency_cm-1": 630, "symmetry": "B2g", "relative_intensity": null, "raman_active": true, "kinetic_energy": "O 100%", "motion": "stretches Fe–O"}, {"frequency_cm-1": 654, "symmetry": "B3g", "relative_intensity": null, "raman_active": true, "kinetic_energy": "O 100%", "motion": "stretches Fe–O"}]}, "measured": ["The measured highest Raman-active phonon that isn't an LO mode is 639 cm⁻¹, at 80 K, by Raman scattering, on a powder (Weber et al., arXiv:1609.07987, 2016).", "A measured frequency includes anharmonicity, which a harmonic one leaves out, and a mode that the measurement doesn't see can lie higher."], "ground_state": {"method": "r²SCAN+U", "program": "our DFT code", "energy_above_hull_meV_per_atom": 0, "magnetic_order_without_4f_moments": "antiferromagnetic"}, "notes_on_the_results": {"notes": ["The Born charges, as means over directions and each element's atoms, are 3.85 for Dy, 3.95 for Fe and −2.60 for O. A line's dipole needn't follow from the mean Born charges, since their principal values run from −3.32 to −1.92 for O."]}, "run_times": {"this_property": ["Our DFT code, r²SCAN+U finite-difference Γ-point phonons with their ground state (20 atoms, 72 k-points, spin-polarised): 7.7 min on 16 vCPUs (AMD EPYC).", "Our DFT code, r²SCAN+U single point with Berry-phase polarisation, 18 runs (20 atoms, 144 k-points, spin-polarised): 45 s to 4.3 min each on 16 vCPUs, summing to 41 min.", "Our DFT code, HSE06 single point (20 atoms, 24 k-points, spin-polarised): 98 s on 16 vCPUs (AMD EPYC).", "Our DFT code, HSE06 DFPT permittivity and Born charges with their ground state (20 atoms, 24 k-points, spin-polarised): 14 min on 32 vCPUs (Intel Xeon).", "Together these used 21 vCPU-hours."]}}